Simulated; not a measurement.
{"formula": "Sc2O3", "space_group": "Ia-3", "property": "a dopant's or impurity's charge states, levels and formation energy", "of": {"defect": "Er on Sc's site", "site": ["Sc", "24d", 0.2859, 0, 0.25]}, "series": ["Guests on Sc's site in Sc2O3 (Ia-3)", "Er on Sc's site in different crystals"], "results": {"r²SCAN": {"method": {"name": "r²SCAN supercell at one k-point, searched from several starting structures in PBEsol, corrected for its size, and set against HSE06's band edges, with the energies of the states that are stable or nearly so from a larger supercell of 160 atoms, with the 4f electrons of Er held in the core, as many as Er³⁺ has", "program": "VASP 6.6.1 for the supercells and the alignment of the band edges, and our DFT code for the host's permittivities, gap in HSE06 and competing phases, with our own scripts for the search, the relaxations and the size correction", "known_error": "As it's run here, against 16 measured levels of s and p elements on a site (12 in Si or Ge), this method was 0.09 eV off on average, or 7% of the gap (34% at worst), where guessing mid-gap is 31% off. That passed our mark. It gave no value for 2 more. The tests of the method as it's run here weren't blind: the calculation, and our rules for which values count, were refined after results on those cases had been seen, though nothing was fitted to them. Any level at which the 4f shell of Er gains or loses an electron is missing, and so is any charge that needs one. Formation energies were checked only for 8 interstitial 3d metals in Si, and were 0.43 eV (16%) from measured ones on average, and mostly too low.", "formation_energies": "They are VASP's, all raised by 0.41 eV, which is our DFT code's difference from it on single points at a charge of 0, each with its own elements. That is because VASP's PAW files here are lighter. The codes' difference can change with the guest's valence and bonds, so at another charge most of that shift may not apply."}, "values": {"host_band_gap_in_HSE06_eV": 5.69, "stable_charges": [0], "transition_levels": [], "formation_energy_with_fermi_level_at_valence_band_top_eV": {"0": 0.38}, "formation_energy_with_fermi_level_in_mid_gap_eV": 0.38, "growth_for_these_energies": {"chemical_potentials_from_elements_at_0_K_eV": {"Er": 0.0, "Sc": 0.0}}}, "bader_charges": {"method": "Bader's partition of r²SCAN's density in our DFT code, on VASP's structures and spins, in units of e. They are usually much smaller than formal charges.", "by_the_cell's_charge": {"0": {"guest": 2.15, "atom_that_it_replaces": 2.09, "nearest_neighbours": [{"element": "O", "count": 6, "mean_charge": -1.4, "in_the_perfect_crystal": -1.4}]}}}, "second_code": {"method": "Our DFT code repeated the stable states in r²SCAN as single points on VASP's structures and spins, with its own PAW files and its own energies of the elements. It then searched each for a lower electronic state, with the spin free and the atoms held. The structures, the band edges, any change in a larger supercell and any hydrogen-like estimate are taken from the first calculation, so those aren't checked. For a localised carrier only the closed shell at its structure was repeated, since its energy is taken from that.", "formation_energy_from_the_elements_in_mid_gap": {"VASP_eV": -0.03, "dft_eV": 0.38}, "search_by_charge": {"0": "It found no state more than 0.05 eV lower."}}}, "HSE06": {"method": {"name": "HSE06 supercell at one k-point, with the atoms relaxed from where r²SCAN left them after a search in PBEsol, and corrected for its size, with r²SCAN's changes of energy in a larger supercell of 160 atoms, with the 4f electrons of Er held in the core, as many as Er³⁺ has", "program": "Our DFT code, after the semilocal runs in VASP 6.6.1, with our own scripts for the search, the relaxations and the size correction", "known_error": "As it's run here, against 18 measured levels of s and p elements on a site (13 in Si or Ge), this method was 0.08 eV off on average, or 9% of the gap (36% at worst), and mostly too high, where guessing mid-gap is 32% off. That passed our mark. The tests of the method as it's run here weren't blind: the calculation, and our rules for which values count, were refined after results on those cases had been seen, though nothing was fitted to them. Any level at which the 4f shell of Er gains or loses an electron is missing, and so is any charge that needs one."}, "values": {"host_band_gap_eV": 5.71, "stable_charges": [0], "further_charges_may_be_stable": true, "transition_levels": []}}, "DD-RSH-CAM": {"method": {"name": "DD-RSH-CAM supercell at one k-point, with the atoms relaxed from where r²SCAN left them after a search in PBEsol, and corrected for its size, with r²SCAN's changes of energy in a larger supercell of 160 atoms, with the 4f electrons of Er held in the core, as many as Er³⁺ has", "program": "Our DFT code, after the semilocal runs in VASP 6.6.1, with our own scripts for the search, the relaxations and the size correction", "known_error": "As it's run here, against 16 measured levels of s and p elements on a site (13 in Si or Ge), this method was 0.10 eV off on average, or 10% of the gap (42% at worst), and mostly too high, where guessing mid-gap is 31% off. That passed our mark. It gave no value for 2 more. The tests of the method as it's run here weren't blind: the calculation, and our rules for which values count, were refined after results on those cases had been seen, though nothing was fitted to them. Any level at which the 4f shell of Er gains or loses an electron is missing, and so is any charge that needs one."}, "values": {"host_band_gap_eV": 7.28, "stable_charges": null, "transition_levels": [{"charges": "+1/0", "above_valence_band_eV": null, "below_conduction_band_eV": null}]}}}, "agreement": "The functionals r²SCAN and HSE06 agree that this defect stays neutral, with no donor or acceptor level. Further charges may be stable in HSE06. The defect has no settled list of charges in DD-RSH-CAM. No level has a value in two of them. Levels that aren't settled in DD-RSH-CAM are left out of this comparison, and may differ more. These results aren't independent: the hybrids start from r²SCAN's structures and spins, or from each other's, and try no other charge, and r²SCAN takes HSE06's band edges.", "formation_energy_from_the_elements_in_mid_gap": {"about": "The guest comes from its element at 0 K, and any atom that it replaces returns to its own, so no compound limits their chemical potentials. The Fermi level is in the middle of HSE06's gap, and each method has its own lowest charge there. The elements have r²SCAN's structures and magnetic orders in each method, but for weak moments and moves worth under 0.05 eV, and any change that r²SCAN found in a larger supercell is added in each. Unless it's noted otherwise, the r²SCAN and rev-vdW-DF2 values are VASP's, shifted by our DFT code's difference from it on single points in r²SCAN. The HSE06 value comes from the same code and supercells as its levels, with no dispersion forces. The rev-vdW-DF2 value comes from single points in VASP on r²SCAN's structures and spins, at each charge within 0.5 eV of the lowest in r²SCAN. HSE06's and rev-vdW-DF2's formation energies haven't been checked against measurements. HSE06's value rests on elemental Sc, and a hybrid is poorly suited to a metal with partly filled d bands. The shift of VASP's values is 0.41 eV upwards. The 4f electrons of Er are held in the core, in the metal too, which may move all these values alike by some tenths of an eV.", "r²SCAN": {"program": "VASP, shifted towards our DFT code", "charge": 0, "energy_eV": 0.38}, "HSE06": {"program": "our DFT code", "charge": 0, "energy_eV": 0.54, "by_charge_with_fermi_level_at_valence_band_top_eV": {"0": 0.54}}, "rev-vdW-DF2": {"program": "VASP, shifted towards our DFT code", "charge": 0, "energy_eV": 0.47}, "agreement": {"on_the_sign": "they agree", "spread_eV": 0.16, "spread_as_percent_of_the_mean_size": 35}}, "explaining_quantities": {"about": "These are for the first supercell, and the charges that came out stable, except those whose energy is only an estimate. Each functional relaxes from the last one's structure, and stops once it's predicted to gain under 8 meV more (16 in r²SCAN, after its first step), so distances may be a few hundredths of an Å off its own minimum, or still the last one's. One k-point can split bonds that should be equal, by as much as 6% for a soft centre in a narrow gap, and so a splitting of that size doesn't show a real distortion. A guest's move off its site may be false too. Orbitals are Kohn–Sham ones at the supercell's one k-point, which misses the band edges, and count from that functional's own valence-band top with no correction for the cell's charge, so they aren't transition levels. The nearest atoms needn't all be bonded.", "host_band_edges_on_r²SCAN's_structure_with_the_mean_potentials_aligned": {"r²SCAN": {"valence_band_top_eV": 0.0, "conduction_band_bottom_eV": 4.45}, "HSE06": {"valence_band_top_eV": -0.68, "conduction_band_bottom_eV": 5.02}}, "host_static_permittivity_in_r²SCAN_principal_values": [15.6, 15.6, 15.6], "r²SCAN": {"moments_and_shares": "within VASP's atomic spheres", "nearest_atoms_of_the_replaced_atom_Å": {"O": [2.08, 2.08, 2.12, 2.12, 2.16, 2.16]}, "by_charge": {"+1": {"is_settled": false, "nearest_atoms_Å": {"O": [2.12, 2.15, 2.18, 2.19, 2.24, 2.35]}, "guest_off_its_site_Å": 0.03, "largest_move_of_a_host_atom_Å": 0.19, "percent_of_the_trapped_carrier_on_the_guest": 6}, "0": {"no_atom_moved_in_this_functional": true, "nearest_atoms_Å": {"O": [2.16, 2.16, 2.2, 2.2, 2.24, 2.24]}, "guest_off_its_site_Å": 0.02, "largest_move_of_a_host_atom_Å": 0.1, "the_cell's_moment_μB": 0, "highest_filled_orbital": {"eV": -0.07, "percent_on_the_guest": 1}, "lowest_empty_orbital": {"eV": 4.69, "percent_on_the_guest": 2}}}}, "HSE06": {"moments_and_shares": "Hirshfeld's and Voronoi's, in our DFT code", "nearest_atoms_of_the_replaced_atom_Å": {"O": [2.08, 2.08, 2.12, 2.12, 2.16, 2.16]}, "by_charge": {"+2": {"is_settled": false, "nearest_atoms_Å": {"O": [2.15, 2.15, 2.18, 2.18, 2.19, 2.19]}, "guest_off_its_site_Å": 0.18, "largest_move_of_a_host_atom_Å": 0.78, "the_cell's_moment_μB": 0, "highest_filled_orbital": {"eV": -0.09, "percent_on_the_guest": 0}, "lowest_empty_orbital": {"eV": 5.04, "percent_on_the_guest": 0}}, "0": {"nearest_atoms_Å": {"O": [2.18, 2.18, 2.22, 2.22, 2.26, 2.26]}, "guest_off_its_site_Å": 0.03, "largest_move_of_a_host_atom_Å": 0.11, "the_cell's_moment_μB": 0, "highest_filled_orbital": {"eV": -0.08, "percent_on_the_guest": 0}, "lowest_empty_orbital": {"eV": 5.97, "percent_on_the_guest": 1}}}}, "DD-RSH-CAM": {"moments_and_shares": "Hirshfeld's and Voronoi's, in our DFT code", "nearest_atoms_of_the_replaced_atom_Å": {"O": [2.08, 2.08, 2.12, 2.12, 2.15, 2.15]}, "by_charge": {"+2": {"is_settled": false, "nearest_atoms_Å": {"O": [2.16, 2.16, 2.19, 2.19, 2.19, 2.19]}, "guest_off_its_site_Å": 0.17, "largest_move_of_a_host_atom_Å": 0.8, "the_cell's_moment_μB": 0, "highest_filled_orbital": {"eV": -0.09, "percent_on_the_guest": 0}, "lowest_empty_orbital": {"eV": 6.61, "percent_on_the_guest": 1}}, "+1": {"is_settled": false, "nearest_atoms_Å": {"O": [2.17, 2.18, 2.21, 2.23, 2.26, 2.3]}, "guest_off_its_site_Å": 0.02, "largest_move_of_a_host_atom_Å": 0.23, "the_cell's_moment_μB": 1, "moment_on_the_guest_μB": 0.0, "highest_filled_orbital": {"eV": -0.05, "percent_on_the_guest": 0}, "lowest_empty_orbital": {"eV": 3.53, "percent_on_the_guest": 1}}, "0": {"is_settled": false, "nearest_atoms_Å": {"O": [2.18, 2.18, 2.23, 2.23, 2.26, 2.26]}, "guest_off_its_site_Å": 0.03, "largest_move_of_a_host_atom_Å": 0.12, "the_cell's_moment_μB": 0, "highest_filled_orbital": {"eV": -0.08, "percent_on_the_guest": 0}, "lowest_empty_orbital": {"eV": 7.52, "percent_on_the_guest": 2}}}}}, "structure": {"host": {"relaxed_in": "r²SCAN", "relaxed_by": "our DFT code", "cell": {"a": 9.834}, "sites": [["Sc", "8a", 0, 0, 0], ["Sc", "24d", 0.2859, 0, 0.25], ["O", "48e", 0.0955, 0.1415, 0.6312]], "starting_structure": "a measured one from the Crystallography Open Database"}, "defect_in_r²SCAN": {"supercell_vectors_Å": [[0.0, 0.0, -9.834], [0.0, 9.834, 0.0], [9.834, 0.0, 0.0]], "the_16_nearest_atoms_from_the_guest_by_charge_Å": {"+1, not settled": [["O", -1.54, 0.98, 1.08], ["O", -1.52, -1.0, -1.14], ["O", 0.78, -1.31, 1.56], ["O", 0.78, 1.29, -1.59], ["O", 1.21, 1.46, 1.19], ["O", 1.28, -1.54, -1.23], ["Sc", 2.15, 0.03, 2.47], ["Sc", -0.34, 2.14, 2.47], ["Sc", 2.14, -2.46, 0.45], ["Sc", 2.14, 2.48, -0.36], ["Sc", 2.17, 0.03, -2.52], ["Sc", -0.38, -2.16, -2.54], ["O", 3.42, -0.92, 1.07], ["O", 3.42, 0.97, -1.09], ["Sc", -2.81, 0.02, 2.46], ["Sc", -2.8, 2.47, 0.34]], "0": [["O", -1.56, -0.99, -1.12], ["O", -1.56, 0.99, 1.12], ["O", 0.79, 1.32, -1.57], ["O", 0.79, -1.32, 1.58], ["O", 1.21, -1.45, -1.21], ["O", 1.21, 1.45, 1.21], ["Sc", 2.14, -0.01, -2.47], ["Sc", 2.14, 0.01, 2.48], ["Sc", 2.14, -2.47, 0.36], ["Sc", -0.34, -2.13, -2.49], ["Sc", 2.14, 2.47, -0.35], ["Sc", -0.34, 2.13, 2.49], ["O", 3.42, 0.93, -1.06], ["O", 3.42, -0.93, 1.07], ["Sc", -2.82, -0.02, -2.48], ["Sc", -2.82, 0.02, 2.48]]}}}, "notes": {"on all the methods": ["Charges from +2 to −2 were calculated, in a supercell of 80 atoms whose images lie 9.8 Å apart. There, at one mean-value k-point, away from Γ, VASP relaxed 61 defect structures with PBEsol, and then, with r²SCAN, the best at each charge that the defect held. A relaxation stops, often at its first step in the second functional, once it is predicted to gain under 4 meV more in the first or 8 meV in the second (16 after its first step), and that gain is counted. One that runs out of steps may have up to 50 meV left. The size correction (after Kumagai and Oba) uses a static permittivity of 15.6. Of the structures in PBEsol, 16 began from random distortions on the reported site, at charges of +2 and 0, and eleven of these came to no usable end. Where PBEsol left other forms near the best there, the lowest few were relaxed in r²SCAN too. That stage found no clearly lower state that is counted. Each of two sites of Sc had its own search through the charges. The numbers here are for the site Sc2, on which the defect costs least in r²SCAN, to within 0.1 eV, in mid-gap.", "The 4f electrons of Er are held in the core, so any band edge, level or trapping that they would bring is left out.", "The levels on the other site are only for information, and are from r²SCAN's energies in the first supercell, counted from HSE06's valence-band top. On Sc1 it costs 0.03 eV more in mid-gap, and has (+1/0) at 0.46 eV.", "An electron that might trap itself beside it wasn't sought.", "Only the nearest neighbours are listed, so longer bonds may be left out.", "An element's sites are numbered in the order in which the structure lists them.", "Every value leaves out spin–orbit coupling, which in r²SCAN hardly changes the host's gap.", "The host was relaxed with its symmetry kept. On a coarser k-mesh that both codes took, VASP's gap with the supercell's PAW files differs from our DFT code's in HSE06 by −0.010 eV (−0.2%), and in DD-RSH-CAM by +0.015 eV (+0.2%).", "DD-RSH-CAM's share of exact exchange comes from the electronic permittivity in r²SCAN, and wasn't made self-consistent. Fitted to the screening in the random-phase approximation on r²SCAN's bands, its inverse range is 1.45 Å⁻¹.", "The search can still miss a lower structure. In 91 settled defects of a random sample, twelve further random starting structures at each charge that they held lowered the least energy at some Fermi level by over 0.1 eV in 11, in r²SCAN's first supercell. The median of those falls was 0.4 eV (17% of the gap), and the largest 1.9 eV. Counting unstable charges too, 27 of 424 states fell by over 0.1 eV. This record's values include no such further random structures.", "To scale any error here, 0.1 eV is 1.8% of this crystal's gap in HSE06. The tests and other runs of ours that the methods' notes cite mostly used earlier builds of the programs."], "on r²SCAN": ["Aligned by the mean electrostatic potential, HSE06's valence-band top lies 0.68 eV below r²SCAN's, and its conduction-band bottom 0.57 eV above r²SCAN's, whose gap is 4.45 eV with the supercell's settings. Unless it is said below, a deep level stays put while those edges move, so its depth changes by that edge's shift.", "With r²SCAN, VASP also relaxed the states that are stable or nearly so in a larger supercell, of 160 atoms whose images lie 13.9 Å apart, and corrected them likewise. That changed their energies by +0.04 eV at +2, −0.02 eV at +1 with the hole trapped and 0.00 eV at 0. The results include those changes, while the structures and the relaxation that follows a capture are the first cell's. Any other charge takes the change of the nearest one that was repeated without a trapped carrier. Counting from the valence-band top, the first cell alone gave (+1/0) at 0.49 eV. Not all of that is settled.", "At a charge of 0, it has 6 O at 2.16 to 2.24 Å, where Sc had 6 O at 2.08 to 2.16 Å. At a charge of +1 the defect has the localised hole. It is shared by two O, which close from 2.80 to 2.50 Å and hold 40% and 31% of its orbital.", "At a charge of +2 it or the atoms near it can rearrange, but the best such structure that was found misses being stable by 0.10 eV where it comes nearest: it has 6 O at 2.15 to 2.18 Å, where Sc had 6 O at 2.08 to 2.16 Å, and 2 O atoms have moved 0.7 to 0.8 Å off their sites, and two O have formed a bond of 1.51 Å.", "The following capture's numbers are only for information, and aren't settled, since the energy of one of its two charges isn't. At a charge of +1 the defect can capture an electron from the conduction-band bottom, which frees 5.19 eV. The atoms then move, by 1.7 amu^½ Å in mass-weighted distance, and give 1.05 eV to phonons, so the emission peaks at 4.14 eV. Of that relaxation, 0.29 eV is the correction for the cell's size, mostly for the ions' polarisation beyond it. The motion and its forces are only those within the cell. By the forces that set off that motion, the phonons' mean energy is 59 meV, and so the Huang–Rhys factor is 18. That makes the band 0.59 eV wide at half its height in the cold, and 0.65 eV at 300 K. The two states' parabolas cross 4.1 eV up, which is the classical barrier to capture without light. Any error in HSE06's gap passes into these energies.", "A hole traps itself beside it by 0.50 eV, and in the perfect crystal by 0.43 eV, so the defect hardly binds it, and the energy and levels at a charge of +1 aren't counted.", "These numbers aren't settled, and are only for information. With the Fermi level at the valence-band top, the formation energy came out at −0.03 eV at a charge of +2 and −0.13 eV at +1. A localised carrier's energy is from an orbital of the distorted cell without it, and moves with its band edge from r²SCAN to HSE06. Counted from the valence-band top, the runs put the level (+1/0) at 0.50 eV.", "HSE06 often makes so wide a gap too narrow, by a few tenths of an eV or, in the widest, by over 2 eV, so levels may lie further from one edge or both than is given, and one just inside the true gap may be missed. The edges' error also passes into the formation energies of charged states, and of those with a shallow or localised carrier.", "The formation energies count from the elements at 0 K, and not from a real growth, since a compound that limits that is held out so that predictions can be checked on it. So they don't tell how readily the defect forms, and may be below zero."], "on HSE06": ["Our DFT code then relaxed the perfect cell and three of the defect's structures in HSE06, on the same lattice. The perfect cell's atoms moved by up to 0.01 Å, which gained 0.01 eV, and the defect's structures were given the same moves beforehand. The valence-band top and the gap of 5.71 eV are HSE06's by our DFT code for the crystal's own cell, whose atoms were relaxed likewise, but on a k-mesh and with its symmetry kept. That widened the gap by 0.02 eV.", "The study in r²SCAN has these doubts. A hole traps itself beside it by 0.50 eV, and in the perfect crystal by 0.43 eV, so the defect hardly binds it, and the energy and levels at a charge of +1 aren't counted. The hybrid started only from its structures, so a level beside a charge of +1 isn't settled here either.", "At a charge of +2, some of the holes are in a bond between the host's own O atoms. In HSE06 the lowest such bond that we found in the perfect crystal, calculated likewise, has its own level (+2/0) 0.59 eV above the valence-band top. The defect's state in HSE06 lies 0.46 eV higher than it would with such holes in such bonds far away, so they are taken as the host's, and that method counts no charge from +2 up. Whether a charge more positive than 0 is stable isn't known.", "At each structure's end our DFT code searched for a lower electronic state, with the net spin free. The atoms were held in that search, so it can miss a state that is lower only once they have moved. For the states that count it found none more than 0.03 eV lower.", "With r²SCAN, VASP also relaxed the states that are stable or nearly so in a larger supercell, of 160 atoms whose images lie 13.9 Å apart, and corrected them likewise. That changed their energies by +0.04 eV at +2, −0.02 eV at +1 and 0.00 eV at 0. HSE06 wasn't run in that cell, and its energies at those charges are given the same changes. Any other charge takes the change of the nearest one that was repeated without a trapped carrier. Where its own hole is spread and not trapped, that state takes the change of the one without it.", "As the Fermi level rises through the gap, the defect's charge seems to go from +2 to 0. (+2/0) isn't settled, and came out 0.36 eV above the valence-band top and 5.35 eV below the conduction-band bottom. It takes more than one electron at once, but there the charge +1 lies 0.07 eV higher, so near that a negative U isn't shown. No negative state was found to be stable in the gap.", "Counting from the valence-band top, the study from r²SCAN's energies, in HSE06's gap of 5.69 eV on r²SCAN's structure, has (+1/0) at 0.50 eV. That study's energy at a charge of +1 isn't plain r²SCAN's, whose self-interaction tends to spread a carrier. The trapped hole's energy is taken from its orbital, as calculated in the same structure without that carrier. Not all of that study's levels are settled.", "At a charge of 0, it has 6 O at 2.18 to 2.26 Å, where Sc had 6 O at 2.08 to 2.15 Å. At a charge of +2, it has 6 O at 2.15 to 2.19 Å, where Sc had 6 O at 2.08 to 2.15 Å, and 2 O atoms have moved 0.8 Å off their sites, and two O have formed a bond of 1.47 Å.", "The defect's own relaxation in HSE06 gained 0.05 eV at +2, 0.04 eV at +1 and 0.02 eV at 0. With self-interaction taken out, the study in r²SCAN traps a hole 0.50 eV from the valence-band top, at a charge of +1. Methods can differ by half an eV or more on such a carrier, even on one structure.", "The following capture's numbers are only for information, and aren't settled, since one of its two states isn't counted as stable. At a charge of +2 the defect can capture an electron from the conduction-band bottom, which frees 5.29 eV. The atoms then move, by 6.5 amu^½ Å in mass-weighted distance, and give 4.46 eV to phonons, so the emission peaks at 0.83 eV. Of that relaxation, 0.32 eV is the correction for the cell's size, mostly for the ions' polarisation beyond it. The motion and its forces are only those within the cell. By the forces that set off that motion, the phonons' mean energy is 59 meV, and so the Huang–Rhys factor is 76. That makes the band 1.21 eV wide at half its height in the cold, and 1.34 eV at 300 K. The two states' parabolas cross 0.04 eV up, which is the classical barrier to capture without light. Any error in HSE06's gap passes into these energies. This capture is at the level (+2/+1), 0.42 eV above the valence-band top and 5.29 eV below the conduction-band bottom. That isn't among the levels above, since the state at a charge of +1 misses being stable by 0.07 eV where it comes nearest. In that state, with one unpaired electron and 83% of the atoms' spin on two O, it has 6 O at 2.15 to 2.38 Å, where Sc had 6 O at 2.08 to 2.15 Å.", "HSE06 often makes so wide a gap too narrow, by a few tenths of an eV or, in the widest, by over 2 eV, so levels may lie further from one edge or both than is given, and one just inside the true gap may be missed.", "This Er has no valence electron left to give once the defect's charge is 0, so at +2 the further holes are on the host's atoms."], "on DD-RSH-CAM": ["Our DFT code then relaxed the perfect cell and three of the defect's structures in DD-RSH-CAM, on the same lattice. The perfect cell's atoms moved by up to 0.01 Å, which gained 0.05 eV, and the defect's structures were given the same moves beforehand. The valence-band top and the gap of 7.28 eV are DD-RSH-CAM's by our DFT code for the crystal's own cell, whose atoms were relaxed likewise, but on a k-mesh and with its symmetry kept. That widened the gap by 0.05 eV. DD-RSH-CAM's share of exact exchange falls from 100% at short range to 24% at long range, which is the inverse of the crystal's electronic permittivity, and is half way between at 0.3 Å.", "The study in r²SCAN has these doubts. A hole traps itself beside it by 0.50 eV, and in the perfect crystal by 0.43 eV, so the defect hardly binds it, and the energy and levels at a charge of +1 aren't counted. The hybrid started only from its structures, so a level beside a charge of +1 isn't settled here either.", "At a charge of +2, some of the holes are in a bond between the host's own O atoms. In DD-RSH-CAM the lowest such bond that we found in the perfect crystal, calculated likewise, has its own level (+2/0) 1.42 eV above the valence-band top. The defect's state in DD-RSH-CAM lies 0.48 eV higher than it would with such holes in such bonds far away, so they are taken as the host's, and that method counts no charge from +2 up. Whether a charge more positive than +1 is stable isn't known.", "At each structure's end our DFT code searched for a lower electronic state, with the net spin free. The atoms were held in that search, so it can miss a state that is lower only once they have moved. For the states that count it found none more than 0.03 eV lower.", "With r²SCAN, VASP also relaxed the states that are stable or nearly so in a larger supercell, of 160 atoms whose images lie 13.9 Å apart, and corrected them likewise. That changed their energies by +0.04 eV at +2, −0.02 eV at +1 and 0.00 eV at 0. DD-RSH-CAM wasn't run in that cell, and its energies at those charges are given the same changes. Any other charge takes the change of the nearest one that was repeated without a trapped carrier. Where its own hole is spread and not trapped, that state takes the change of the one without it.", "As the Fermi level rises through the gap, the defect's charge seems to go from +2 to +1, then 0. (+2/+1) isn't settled, and came out 1.11 eV above the valence-band top and 6.17 eV below the conduction-band bottom. (+1/0) isn't settled, and came out 1.24 eV above the valence-band top and 6.03 eV below the conduction-band bottom. No negative state was found to be stable in the gap.", "Counting from the valence-band top, the study from r²SCAN's energies, in HSE06's gap of 5.7 eV, has (+1/0) at 0.50 eV. That puts (+1/0) 5.19 eV below HSE06's conduction-band bottom. That study's energy at a charge of +1 isn't plain r²SCAN's, whose self-interaction tends to spread a carrier. The trapped hole's energy is taken from its orbital, as calculated in the same structure without that carrier. Not all of that study's levels are settled.", "At a charge of 0, it has 6 O at 2.18 to 2.26 Å, where Sc had 6 O at 2.08 to 2.15 Å. At a charge of +1, with one unpaired electron and 77% of the atoms' spin on one O, it has 6 O at 2.17 to 2.30 Å, where Sc had 6 O at 2.08 to 2.15 Å. At a charge of +2, it has 6 O at 2.16 to 2.19 Å, where Sc had 6 O at 2.08 to 2.15 Å, and 2 O atoms have moved 0.8 Å off their sites, and two O have formed a bond of 1.45 Å.", "The defect's own relaxation in DD-RSH-CAM gained 0.11 eV at +2, 0.18 eV at +1 and 0.03 eV at 0. With self-interaction taken out, the study in r²SCAN traps a hole 0.50 eV from the valence-band top, at a charge of +1. Methods can differ by half an eV or more on such a carrier, even on one structure.", "The following capture's numbers are only for information, and aren't settled, since its level isn't. At a charge of +1 the defect can capture an electron from the conduction-band bottom, which frees 6.03 eV. The atoms then move, by 2.2 amu^½ Å in mass-weighted distance, and give 1.53 eV to phonons, so the emission peaks at 4.51 eV. Of that relaxation, 0.23 eV is the correction for the cell's size, mostly for the ions' polarisation beyond it. The motion and its forces are only those within the cell. By the forces that set off that motion, the phonons' mean energy is 58 meV, and so the Huang–Rhys factor is 26. That makes the band 0.70 eV wide at half its height in the cold, and 0.78 eV at 300 K. The two states' parabolas cross 3.3 eV up, which is the classical barrier to capture without light. Any error in DD-RSH-CAM's gap passes into these energies.", "In our tests on oxides of Zn, Cd or main-group metals, DD-RSH-CAM's gap was usually wider than the measured one, in nine of them by 0.7 eV on average. So this gap may be too wide, and levels may lie nearer one edge or both than is given.", "The search can miss holes that are trapped on separate anions, and the hybrid was given a further start for them only where its notes say so, on one choice of atoms. So a state with several holes may lie lower than any here, by some tenths of an eV or more, which would move or add levels on the valence band's side.", "This Er has no valence electron left to give once the defect's charge is 0, so at +2 the further holes are on the host's atoms."]}, "run_times": ["HSE06 single point, with a search for lower states, in our DFT code (80 atoms): 18 s on one H200.", "HSE06 relaxation, with a search for lower states, in our DFT code (80 atoms): 15 s on one H200.", "HSE06 band edges of the host in our DFT code (40 atoms): 44 s on 16 vCPUs (AMD EPYC).", "HSE06 relaxation of the host's own cell in our DFT code (40 atoms): 368 s on 8 vCPUs (Intel Xeon).", "HSE06 band edges of the host in our DFT code (40 atoms): 79 s on 8 vCPUs (AMD EPYC).", "HSE06 relaxation, with a search for lower states, in our DFT code, 3 runs (80 atoms): 1,220 to 2,038 s each on 8 vCPUs (Intel Xeon).", "DD-RSH-CAM single point, with a search for lower states, in our DFT code, 2 runs (80 atoms): 277 to 509 s each on 8 vCPUs (AMD EPYC).", "DD-RSH-CAM relaxation, with a search for lower states, in our DFT code, 4 runs (80 atoms): 453 to 4,399 s each on 8 vCPUs (AMD EPYC, Intel Xeon).", "DD-RSH-CAM band edges of the host in our DFT code, 2 runs (40 atoms): 67 to 193 s each on 16 vCPUs (AMD EPYC, Intel Xeon).", "DD-RSH-CAM relaxation of the host's own cell in our DFT code (40 atoms): 847 s on 8 vCPUs (Intel Xeon).", "HSE06 single point, with a search for lower states, in our DFT code (80 atoms): 536 s on 8 vCPUs (AMD EPYC).", "HSE06 single point of a reference in our DFT code, 2 runs (2 atoms): 30 to 34 s each on 8 vCPUs (AMD EPYC).", "r²SCAN single point, with a search for lower states, in our DFT code, 3 runs (80 atoms): 55 to 93 s each on 8 vCPUs (AMD EPYC, Intel Xeon).", "r²SCAN single point of a reference in our DFT code, 2 runs (2 atoms): 5 to 11 s each on 8 vCPUs (AMD EPYC)."]}